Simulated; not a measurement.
{"formula": "BiMgCrO5", "space_group": "P2_1/c", "property": "band gap", "method": {"name": "HSE06, without phonons or spin–orbit coupling, but for the values that name the coupling", "program": "dft", "known_error": "In our tests on 44 magnetic insulators of 3d metals, HSE06 missed the measured gap, mostly an edge of absorption, by 0.7 eV on average, and was usually too wide."}, "notes": ["HSE06 can hold up moments and open a false gap in a compound that is really a metal, as many with one d electron or a mixed valence are.", "That is with the moments along c, and is only an estimate, since a magnet's band edges may be other states in the two methods.", "Coordinates of k are in the reciprocal axes of the conventional cell.", "The remaining notes are on the crystal's structure and ground state.", "r²SCAN+U can choose the wrong magnetic order, or give one to a crystal that really has none."], "caution": "The crystal's structure or ground state is in some doubt; see the notes after the results.", "values": {"band_gap_eV": 1.84, "gap_type": "direct", "valence_top_at": "zone-boundary point k = (0.5, 0, 0)", "conduction_bottom_at": "zone-boundary point k = (0.5, 0, 0)", "least_direct_gap_eV": 1.84, "band_gap_with_spin_orbit_eV": 1.84, "sizes_of_the_largest_moments_within_atomic_spheres_μB": {"Cr": 0.78}}, "structure": {"cell": {"a": 5.289, "b": 11.605, "c": 7.787, "beta": 112.6}, "sites": [["Bi", "4e", 0.0654, 0.0967, 0.1795], ["Mg", "4e", 0.4509, 0.0795, 0.8246], ["Cr", "4e", 0.1905, 0.6486, 0.973], ["O", "4e", 0.1465, 0.1729, 0.6367], ["O", "4e", 0.2375, 0.0251, 0.9835], ["O", "4e", 0.2642, 0.5744, 0.1748], ["O", "4e", 0.295, 0.5681, 0.8282], ["O", "4e", 0.3189, 0.7145, 0.5158]], "relaxed_in": "r²SCAN+U (U = 1 eV on Cr)", "starting_structure": "a calculated one from the Materials Project"}, "ground_state": {"method": "r²SCAN+U", "program": "dft", "energy_above_hull_meV_per_atom": 54, "band_gap_eV": 0.3, "band_gap_with_spin_orbit_eV": 0.3, "magnetic_order": "ferromagnetic"}, "notes_on_the_results": {"notes": ["Both edges belong to the majority spin.", "The conduction bands are as low at the zone-boundary point k = (0.5, 0.5, −0.5), to within 0.01 eV.", "Spin–orbit coupling doesn't change the gap in r²SCAN+U on this structure, and so is taken not to change HSE06's.", "The coupling changes the ground state's gap by at most a third, and on average narrows its direct gaps by under a third of the least one, so the bands are taken not to be inverted by it.", "The remaining notes are on the crystal's structure and ground state.", "The ground state's band edges weren't searched for again with spin–orbit coupling, so its gap with that may be too wide."]}, "run_times": {"this_property": ["HSE06 single point with band energies (32 atoms, 24 k-points, bands at 6 k-points, spin-polarised): 2.8 min on 16 vCPUs (AMD EPYC)."]}}